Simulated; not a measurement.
{"formula": "MgMn3Pd12", "space_group": "P4/mmm", "property": "Bader charges", "method": {"name": "r²SCAN, with Bader's analysis of the density", "program": "our DFT code", "known_error": "In our tests on over 100 crystals, our DFT code's and VASP's mean charges of an element differed by 0.01 e in the median, and by about 0.3 e at most, in perchlorates, where our DFT code's match a calculation with all the electrons."}, "notes": ["Sites are numbered by element in the order of the structure's list, and are given only where an element's atoms differ by 0.05 e or more.", "A Bader charge is not an oxidation state: in a salt it's usually smaller, and in an alloy it also counts how the atoms share the space.", "Our own script averages the atoms' charges, and gives any maximum of the density on a bond between two like atoms of a non-metal or metalloid to those atoms.", "Electrons between the atoms, as in an electride, count as an atom's unless the density has a maximum there.", "The remaining notes are on the crystal's structure and ground state.", "r²SCAN can give a metal moments that are too large, or that the real one lacks, and can choose the wrong order."], "caution": "The crystal's structure or ground state is in some doubt; see the notes after the results.", "values": {"mean_charges_e": {"Mg": 1.62, "Mn": 0.97, "Pd": -0.38}, "charges_of_unlike_sites_e": {"Pd1": -0.56, "Pd2": -0.32, "Pd3": -0.32, "Pd4": -0.43, "Pd5": -0.32}, "mean_basin_volumes_Å3": {"Mg": 5.4, "Mn": 10.8, "Pd": 16.8}}, "structure": {"cell": {"a": 3.907, "c": 15.647}, "sites": [["Mg", "1a", 0, 0, 0], ["Mn", "1b", 0, 0, 0.5], ["Mn", "2g", 0, 0, 0.251], ["Pd", "1c", 0.5, 0.5, 0], ["Pd", "1d", 0.5, 0.5, 0.5], ["Pd", "2h", 0.5, 0.5, 0.2512], ["Pd", "4i", 0, 0.5, 0.1272], ["Pd", "4i", 0, 0.5, 0.3756]], "relaxed_in": "r²SCAN", "starting_structure": "a calculated one from the Alexandria database"}, "ground_state": {"method": "r²SCAN", "program": "our DFT code", "energy_above_hull_meV_per_atom": 4, "magnetic_order": "antiferromagnetic", "kind_of_order_is_decided_in_this_method": false}, "notes_on_the_results": {"notes": ["The remaining notes are on the crystal's structure and ground state.", "The magnetic order is undecided, since the lowest states are too close to rank with confidence."]}, "run_times": {"this_property": ["Our DFT code, r²SCAN single point with Bader charges (32 atoms, 576 k-points, spin-polarised): 4.1 min on 16 vCPUs (AMD EPYC)."]}}